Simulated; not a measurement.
{"material": "amorphous SiO₂/largely crystalline HfO₂ with an oxide layer of 75% Ge and 25% Al", "family": "dipole layers between amorphous silica and largely crystalline hafnia", "design": {"dopant": "Ge", "codopant": "Al", "share": 25}, "added_cations_1e14_per_cm2": {"Al": 1.81, "Ge": 5.44}, "method": "Learned potentials made this structure. NEP89 quenched the two films, and PET-MAD relaxed them, and then, with every mass set to 25 u, melted the middle of the stack at 5000 K, held it at 3200 K for 4.5 ps, cooled it to 1400 K in 9 ps and then to 100 K, and relaxed it. r²SCAN at 500 eV (PAW, Γ point, dipole correction) then relaxed it for up to 12 steps, towards 0.12 eV/Å. Atoms tagged 0 stayed where the potentials put them, and those tagged 2 moved as one body. The undoped stacks' and crystalline oxides' values were calculated beforehand in the DFT code, with the same PAW files. A threshold shift is the vacuum step of a blank, which is the same stack with a layer of HfO₂, less this stack's.", "check_against_measurements": "This method missed its check: for six elements, differences between mean shifts were 0.32 V off, where 0.25 was allowed and predicting no change gives 0.44. That supports a large change's direction, and not its size. The other quantities are unchecked. Measured with Al alone, in other stacks: +40 mV for each 10¹⁴/cm² (Suarez-Segovia et al., IEEE Electron Device Letters), and +0.12 V for 0.56 nm of its oxide (Zheng et al., IEEE Transactions on Electron Devices, 2022). No measured shift was compared for Ge.", "limits": "There is no silicon channel, gate metal or fixed charge, and the layer was put at the interface by hand. The potentials have no explicit long-range electrostatics. PET-MAD's energies favour large dipoles more than r²SCAN's do, so it probably exaggerates differences between layers. The slab's free faces can set its gap. The melt's height is fixed by an assumed volume for each oxide, which the added thickness mostly repeats.", "note": "This is one small glass. Its step scatters from glass to glass by 0.6 to 1.2 V, depending on the layer, so only the mean of many is a prediction. A state's shares are as the DFT code divides it among the atoms, and another division would give other shares.", "zero_of_the_shifts": "The blank only adds HfO₂ to HfO₂, which should shift nothing, yet its vacuum step lies 0.26 ± 0.05 V from that of the stack with no layer, for an unknown cause. So the zero of these shifts is unsure by about that much, and those from the blank were mostly more negative than the measured ones.", "threshold_shift_of_all_cells_V": {"mean": 0.017, "standard_error": 0.077, "cells": 126, "mean_from_the_stack_with_no_layer": 0.277}, "r2SCAN": {"vacuum_step_hafnia_less_silica_eV": -2.367, "slab_gap_eV": 4.116, "highest_filled_state_shares": {"O": 0.97, "Si": 0.03, "Hf": 0.0, "Al": 0.0, "Ge": 0.0}, "lowest_empty_state_shares": {"O": 0.39, "Si": 0.0, "Hf": 0.61, "Al": 0.0, "Ge": 0.0}, "threshold_shift_V": 0.526, "largest_force_left_eV_per_angstrom": 0.112, "dopants": {"Al": {"effective_coordination_number": 4.26, "oxygen_bond_angstrom": 1.809, "share_of_its_oxygens_on_Si": 0.11, "share_of_its_oxygens_on_Hf": 0.89}, "Ge": {"effective_coordination_number": 3.97, "oxygen_bond_angstrom": 1.75, "share_of_its_oxygens_on_Si": 0.52, "share_of_its_oxygens_on_Hf": 0.38}}, "Si_O_Si_bridges": 41, "oxygens_on_one_Si": 14, "O_O_bonds": 0}, "structure_from_the_learned_potentials": {"cell_angstrom": [10.5, 10.5, 29.0], "elements": "O Si O Si O O Si Si O Si O Si O O O O Si O O O O Si Si O O O Si O O O O O Si O O O O Si O O O O Si O O Si Si Si O O O Si O O Si O O O O O O Si Si O O O O O Si Si Si Si O Hf O O Hf O O O Hf Hf O O O Hf O Hf O Hf O O Hf O O O O Hf O O O O O Hf Hf O O Hf Hf O O Hf Hf O Hf O O Hf O O O O O O O O Hf O Hf O Hf O O O O O O Hf O O O Hf Hf Hf O Al Ge O O O O O O O Ge Ge O O Ge O O O O O Al Ge Ge", "tags": "00111000011111000101011110011001010101110110101111110011011000000000001111222222211212111121222212111111212122222222212111122221112212121111211111111111111111111111111", "positions_angstrom": [[10.264, 2.8, 5.4], [2.263, 7.018, 6.944], [4.907, 5.157, 15.092], [7.546, 10.057, 12.212], [3.208, 7.455, 11.195], [3.798, 2.827, 8.189], [10.419, 5.594, 7.44], [8.931, 3.667, 5.908], [3.517, 6.931, 5.941], [3.862, 8.859, 11.67], [6.425, 2.831, 9.586], [4.792, 2.663, 9.508], [8.009, 4.329, 11.162], [4.62, 1.148, 10.048], [2.628, 7.058, 8.524], [5.298, 7.05, 7.765], [6.586, 6.3, 8.357], [9.369, 9.099, 9.643], [7.691, 7.498, 8.422], [8.739, 6.669, 10.615], [1.378, 5.684, 6.761], [1.273, 3.659, 15.734], [1.789, 0.888, 11.806], [9.002, 2.396, 9.826], [0.733, 0.191, 10.801], [4.754, 1.205, 6.248], [3.985, 2.627, 6.585], [4.881, 9.131, 10.444], [2.708, 3.434, 15.048], [5.816, 10.239, 8.218], [1.142, 0.468, 6.03], [6.178, 1.984, 14.928], [9.658, 3.0, 8.47], [2.972, 10.222, 11.947], [2.437, 2.69, 6.036], [3.375, 4.471, 12.604], [10.167, 6.987, 8.216], [7.42, 5.81, 11.072], [4.183, 3.818, 10.411], [1.004, 2.769, 17.043], [7.506, 3.908, 5.122], [0.982, 7.968, 10.321], [5.648, 10.398, 9.835], [3.308, 9.922, 7.34], [7.373, 2.098, 12.105], [5.055, 7.336, 6.178], [0.443, 9.442, 9.834], [9.041, 7.553, 9.286], [6.338, 5.822, 9.859], [7.021, 0.054, 10.71], [7.402, 8.45, 12.132], [2.794, 3.985, 11.198], [1.452, 8.335, 6.436], [1.031, 9.946, 8.436], [2.188, 6.871, 10.097], [2.146, 2.448, 11.322], [5.306, 8.948, 5.954], [1.981, 5.264, 10.498], [4.657, 8.408, 13.008], [5.923, 6.235, 5.312], [10.247, 4.506, 8.622], [1.723, 9.815, 7.015], [6.281, 4.722, 5.883], [6.855, 5.044, 7.373], [4.933, 3.802, 5.955], [8.547, 2.899, 7.291], [9.44, 5.187, 6.218], [0.447, 2.175, 7.885], [0.943, 2.064, 6.315], [4.836, 10.209, 6.912], [9.136, 4.453, 15.091], [7.665, 2.852, 10.663], [4.691, 10.037, 15.885], [0.359, 9.596, 17.202], [0.639, 6.542, 23.814], [0.634, 8.984, 23.876], [9.388, 2.596, 23.453], [2.384, 6.591, 21.856], [4.134, 6.541, 23.813], [2.386, 1.344, 21.872], [2.385, 7.837, 23.445], [5.65, 6.556, 16.289], [9.447, 0.241, 18.176], [9.385, 9.316, 22.063], [0.86, 7.771, 16.5], [5.888, 2.596, 23.454], [4.062, 0.187, 20.287], [5.707, 1.427, 19.738], [8.689, 3.832, 16.529], [2.349, 6.741, 19.815], [5.882, 6.595, 21.855], [9.208, 3.3, 19.095], [0.638, 5.178, 22.338], [2.386, 4.062, 22.056], [7.636, 8.984, 23.878], [0.636, 3.74, 23.872], [7.656, 0.476, 20.062], [9.385, 7.84, 23.446], [3.91, 2.596, 19.287], [3.607, 7.356, 16.695], [7.468, 6.116, 17.002], [6.457, 7.612, 14.848], [0.989, 2.589, 19.696], [9.475, 7.003, 19.756], [4.136, 10.43, 22.354], [0.644, 0.157, 20.277], [9.388, 6.592, 21.859], [0.568, 4.177, 18.489], [7.637, 10.432, 22.356], [5.887, 4.066, 22.059], [7.637, 1.298, 23.831], [2.386, 2.594, 23.454], [0.636, 10.43, 22.354], [9.39, 4.062, 22.054], [7.639, 5.178, 22.335], [0.639, 1.297, 23.83], [4.134, 8.982, 23.874], [9.596, 1.459, 19.774], [4.137, 1.296, 23.829], [3.962, 7.894, 19.42], [4.293, 5.444, 20.328], [0.056, 10.178, 15.389], [9.152, 8.299, 17.573], [5.887, 9.32, 22.066], [7.639, 3.741, 23.868], [5.886, 1.348, 21.872], [5.885, 7.838, 23.445], [9.423, 6.043, 15.164], [7.601, 9.615, 18.212], [0.543, 5.456, 20.264], [4.136, 5.178, 22.337], [2.385, 9.316, 22.063], [7.666, 8.084, 19.749], [9.387, 1.343, 21.873], [9.653, 5.762, 18.158], [7.634, 6.543, 23.809], [2.511, 5.052, 18.658], [2.365, 1.111, 19.679], [7.564, 5.512, 20.029], [5.933, 8.056, 17.822], [4.135, 3.739, 23.87], [7.687, 4.363, 18.19], [4.191, 9.27, 17.668], [5.896, 6.836, 19.63], [7.952, 4.129, 14.021], [9.13, 6.747, 16.703], [3.448, 4.818, 14.251], [1.313, 5.152, 16.521], [0.748, 7.906, 19.432], [8.885, 1.637, 14.534], [2.44, 6.283, 14.363], [9.118, 10.299, 12.575], [7.416, 10.156, 16.299], [0.073, 3.757, 14.664], [10.03, 0.494, 13.92], [6.237, 7.64, 13.134], [6.58, 10.397, 13.496], [6.544, 6.075, 12.413], [2.088, 6.698, 16.002], [5.428, 5.297, 18.144], [5.689, 0.012, 18.347], [2.284, 10.227, 17.992], [6.513, 2.884, 18.745], [1.041, 1.06, 13.243], [4.121, 4.327, 18.954], [7.497, 2.456, 13.846], [6.18, 0.205, 15.209]]}, "structure_after_r2SCAN": {"cell_angstrom": [10.5, 10.5, 29.0], "elements": "O Si O Si O O Si Si O Si O Si O O O O Si O O O O Si Si O O O Si O O O O O Si O O O O Si O O O O Si O O Si Si Si O O O Si O O Si O O O O O O Si Si O O O O O Si Si Si Si O Hf O O Hf O O O Hf Hf O O O Hf O Hf O Hf O O Hf O O O O Hf O O O O O Hf Hf O O Hf Hf O O Hf Hf O Hf O O Hf O O O O O O O O Hf O Hf O Hf O O O O O O Hf O O O Hf Hf Hf O Al Ge O O O O O O O Ge Ge O O Ge O O O O O Al Ge Ge", "tags": "00111000011111000101011110011001010101110110101111110011011000000000001111222222211212111121222212111111212122222222212111122221112212121111211111111111111111111111111", "positions_angstrom": [[10.264, 2.8, 5.4], [2.263, 7.018, 6.944], [4.769, 5.766, 15.011], [7.514, 10.28, 12.158], [3.21, 7.529, 11.157], [3.798, 2.827, 8.189], [10.419, 5.594, 7.44], [8.931, 3.667, 5.908], [3.517, 6.931, 5.941], [3.841, 8.936, 11.652], [6.391, 2.922, 9.554], [4.762, 2.723, 9.522], [7.989, 4.404, 11.125], [4.61, 1.206, 10.05], [2.628, 7.058, 8.524], [5.298, 7.05, 7.765], [6.586, 6.3, 8.357], [9.358, 9.135, 9.616], [7.691, 7.498, 8.422], [8.745, 6.74, 10.625], [1.378, 5.684, 6.761], [1.23, 4.084, 15.866], [1.757, 0.954, 11.793], [8.988, 2.431, 9.824], [0.699, 0.238, 10.8], [4.754, 1.205, 6.248], [3.985, 2.627, 6.585], [4.917, 9.216, 10.482], [2.693, 3.917, 15.234], [5.816, 10.239, 8.218], [1.142, 0.468, 6.03], [6.137, 2.362, 14.696], [9.658, 3.0, 8.47], [2.939, 10.289, 11.928], [2.437, 2.69, 6.036], [3.242, 4.571, 12.682], [10.167, 6.987, 8.216], [7.42, 5.895, 11.067], [4.16, 3.852, 10.474], [1.03, 3.279, 17.26], [7.506, 3.908, 5.122], [0.962, 8.004, 10.32], [5.65, 10.473, 9.818], [3.308, 9.922, 7.34], [7.392, 2.207, 12.062], [5.055, 7.336, 6.178], [0.426, 9.479, 9.832], [9.045, 7.584, 9.27], [6.32, 5.868, 9.87], [7.046, 0.233, 10.626], [7.389, 8.667, 12.035], [2.758, 4.057, 11.235], [1.452, 8.335, 6.436], [1.031, 9.946, 8.436], [2.174, 6.917, 10.092], [2.112, 2.519, 11.328], [5.306, 8.948, 5.954], [1.958, 5.322, 10.514], [4.614, 8.461, 12.996], [5.923, 6.235, 5.312], [10.247, 4.506, 8.622], [1.723, 9.815, 7.015], [6.281, 4.722, 5.883], [6.855, 5.044, 7.373], [4.933, 3.802, 5.955], [8.547, 2.899, 7.291], [9.44, 5.187, 6.218], [0.447, 2.175, 7.885], [0.943, 2.064, 6.315], [4.836, 10.209, 6.912], [9.073, 4.846, 15.033], [7.645, 2.934, 10.604], [4.559, 10.534, 15.687], [0.247, 10.058, 17.333], [0.48, 7.393, 23.678], [0.474, 9.835, 23.739], [9.229, 3.447, 23.316], [2.225, 7.442, 21.719], [3.975, 7.392, 23.676], [2.226, 2.195, 21.735], [2.225, 8.688, 23.308], [5.526, 7.192, 16.174], [9.298, 0.823, 18.094], [9.226, 10.167, 21.926], [0.494, 8.159, 16.377], [5.728, 3.447, 23.317], [3.857, 1.008, 20.15], [5.539, 2.153, 19.594], [8.456, 4.313, 16.441], [2.199, 7.546, 19.666], [5.723, 7.446, 21.718], [9.05, 3.997, 19.003], [0.478, 6.03, 22.201], [2.226, 4.913, 21.92], [7.477, 9.835, 23.741], [0.477, 4.592, 23.736], [7.48, 1.252, 19.945], [9.226, 8.691, 23.309], [3.732, 3.375, 19.143], [3.332, 7.97, 16.591], [7.373, 6.761, 16.876], [6.548, 8.028, 14.744], [0.787, 3.382, 19.814], [9.222, 7.713, 19.552], [3.976, 11.282, 22.217], [0.51, 0.917, 20.116], [9.229, 7.443, 21.722], [0.44, 4.89, 18.53], [7.478, 11.283, 22.219], [5.728, 4.918, 21.922], [7.478, 2.15, 23.694], [2.227, 3.445, 23.317], [0.476, 11.282, 22.218], [9.23, 4.913, 21.918], [7.48, 6.029, 22.198], [0.48, 2.148, 23.694], [3.975, 9.833, 23.737], [9.42, 2.162, 19.644], [3.978, 2.147, 23.693], [3.827, 8.672, 19.315], [4.161, 6.232, 20.197], [-0.025, 10.569, 15.48], [8.942, 8.837, 17.575], [5.728, 10.171, 21.93], [7.48, 4.592, 23.732], [5.727, 2.199, 21.735], [5.726, 8.689, 23.308], [9.329, 6.432, 15.055], [7.435, 10.291, 18.065], [0.383, 6.305, 20.14], [3.976, 6.029, 22.2], [2.226, 10.168, 21.926], [7.441, 8.856, 19.668], [9.227, 2.194, 21.736], [9.5, 6.366, 18.04], [7.475, 7.395, 23.672], [2.371, 5.827, 18.607], [2.19, 1.944, 19.477], [7.466, 6.304, 19.896], [5.756, 8.72, 17.668], [3.976, 4.59, 23.733], [7.555, 5.054, 18.05], [4.032, 9.955, 17.513], [5.734, 7.596, 19.499], [8.02, 4.442, 13.861], [9.111, 7.339, 16.516], [3.323, 5.236, 14.238], [1.158, 5.631, 16.526], [0.591, 8.673, 19.13], [8.898, 1.971, 14.468], [2.228, 6.648, 14.301], [9.057, 10.476, 12.654], [7.28, 10.633, 16.141], [0.029, 4.081, 14.8], [9.988, 0.738, 13.937], [6.262, 7.844, 13.048], [6.42, 10.593, 13.344], [6.578, 6.25, 12.407], [1.858, 7.195, 15.911], [5.292, 6.034, 18.03], [5.522, 0.715, 18.195], [2.161, 10.866, 17.88], [6.305, 3.658, 18.676], [1.031, 1.153, 13.236], [3.988, 5.092, 18.84], [7.546, 2.784, 13.727], [6.067, 0.603, 14.986]]}, "run_times": ["melt and quench of 2 cells with the learned potential PET-MAD, 64 runs (167 atoms): 1,915 to 5,042 s each on 4 vCPUs (AMD EPYC, Intel Xeon).", "r²SCAN relaxation, 128 runs (167 atoms): 102 to 1,306 s each on 16 vCPUs (AMD EPYC, Intel Xeon).", "HSE06 single point, 4 runs (167 atoms): 376 to 426 s each on 16 vCPUs (AMD EPYC)."]}